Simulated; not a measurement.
{"formula": "ZnCoP2O7", "space_group": "C2", "property": "orbital make-up of the electronic states", "method": {"name": "r²SCAN+U (U = 2.3 eV on Co), with Löwdin's projections of the states", "program": "our DFT code", "known_error": "In our tests on eleven compounds of Cr to Ni, VASP's U, which acts on other orbitals than our DFT code's, gave the d states 1 to 9 points more of the valence edge, in one made the lowest empty state another band's, and moved the d states' centre up by up to 0.4 eV and the anion's p down by up to 0.6 in the five where those were compared, while another choice of orbitals often changes a share by 10 to 60% of itself."}, "notes": ["Our DFT code projects the states on free atoms' orbitals, made orthogonal by Löwdin's method, and our own script averages over energy, so counts and shares are approximate.", "A shell's centre is the mean energy of the middle 80% of its filled states, over all its element's atoms, and its marks are the means around their 10% and 90% points. Its count includes its share of the bonds, so a formally empty shell has one too.", "In our tests against measurement (in arXiv:1505.05245 and arXiv:2007.11150), r²SCAN put the d states of Zn and Cd 1.6 to 3.2 eV too high.", "Energies are from the valence-band top, and states are counted down to −12 eV, or −17 for Zn 3d. A shell may have gaps between its marks, so its centre is a mean and needn't be a level. Weight in a distant band can pull a mark far out, and the centre too.", "The U lowers the filled states of the shell that it acts on and raises the empty ones, so these figures depend on its size.", "The shares of the highest filled and the lowest empty state are means over any states that are degenerate with them. Those within 0.3 eV can differ, since a flatter band nearby can outweigh that state.", "The rest of the states lies in shells that aren't named, such as most elements' outer s, or in no orbital, as between the atoms. Most metals' empty p shells aren't projected on, so their neighbours' counts and shares take in part of that weight.", "The remaining notes are on the crystal's structure and ground state.", "In our tests on oxides, the gap in r²SCAN with a U missed measured ones by 0.5 eV on average, and was about as often too wide as too narrow.", "r²SCAN+U can choose the wrong magnetic order, or give one to a crystal that really has none."], "caution": "Some of these results are doubtful; see the notes after them.", "structure": {"cell": {"a": 6.539, "b": 8.3, "c": 4.505, "beta": 103.86}, "sites": [["Zn", "2a", 0, 0, 0], ["Co", "2a", 0, 0.3804, 0], ["P", "4c", 0.2172, 0.6921, 0.4073], ["O", "2b", 0, 0.6978, 0.5], ["O", "4c", 0.1203, 0.1905, 0.2869], ["O", "4c", 0.2237, 0.539, 0.2247], ["O", "4c", 0.2266, 0.8438, 0.2194]], "relaxed_in": "r²SCAN+U (U = 2.3 eV on Co)", "starting_structure": "a calculated one from the Open Quantum Materials Database"}, "values": {"filled_shells": {"Zn 3d": {"electrons_per_atom": 10.0, "centre_eV": -4.53, "lower_mark_eV": -5.8, "upper_mark_eV": -2.7}, "Co 3d": {"electrons_per_atom": 7.2, "centre_eV": -2.31, "lower_mark_eV": -5.2, "upper_mark_eV": -0.2}, "P 3p": {"electrons_per_atom": 1.1, "centre_eV": -6.32, "lower_mark_eV": -10.5, "upper_mark_eV": -2.9}, "O 2p": {"electrons_per_atom": 5.1, "centre_eV": -3.8, "lower_mark_eV": -7.7, "upper_mark_eV": -1.1}}, "shares_within_0.3_eV_of_the_valence_band_top_percent": {"Co 3d": 68, "O 2p": 29, "Zn 3d": 1, "the rest": 2}, "shares_within_0.3_eV_of_the_conduction_band_bottom_percent": {"Co 3d": 95, "O 2p": 3, "P 3p": 1, "the rest": 2}, "shares_of_the_highest_filled_state_percent": {"Co 3d": 64, "O 2p": 33, "the rest": 2}, "shares_of_the_lowest_empty_state_percent": {"Co 3d": 94, "O 2p": 3, "P 3p": 1, "the rest": 3}}, "ground_state": {"method": "r²SCAN+U", "program": "our DFT code", "energy_above_hull_meV_per_atom": 12, "magnetic_order": "antiferromagnetic"}, "notes_on_the_results": {"notes": ["What a shell has below the lowest energy that is counted, as in the 2s bands of N, O and F, is left out, so its count can be short. That limit may run through a band here, so the marks and centres of P 3p may depend on it.", "The remaining notes are on the crystal's structure and ground state.", "The crystal lies 12 meV per atom above another structure of this formula, one from the Materials Project in space group P2_1/c.", "The electrons with a U may settle in several states, and this is the lowest that a search found in this cell."]}, "run_times": {"this_property": ["Our DFT code, r²SCAN+U single point with density of states (22 atoms, 75 k-points, 847-point k-mesh for the density of states, spin-polarised): 62 s on 16 vCPUs (AMD EPYC)."]}}